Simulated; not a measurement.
{"material": "amorphous In₉₅Ga₅ oxide", "family": "amorphous oxide semiconductors", "design": {"base": "In", "second": "Ga", "second_percent": 5, "third": null, "third_percent": 0, "fourth": null, "fourth_percent": 0}, "nominal_atomic_percent": {"Ga": 2.0, "In": 38.0, "O": 60.0}, "method": "One cell of this glass, which learned potentials quenched from the melt and DFT then relaxed. One cell's values scatter about the glass's. Springs kept the hot anions from pairing. So fast a quench leaves more disorder than a real glass has, and the composition may really crystallise or unmix. VASP then calculated the cells in r²SCAN+rVV10 at one k-point, without spin. A cell counts as relaxed if no force is over 0.15 eV/Å. A learned potential proposes how the ions follow a strain or a field, and directions in which it slides are pinned. That can leave one cell's modulus a fifth too high. The moduli are Voigt's averages, an upper bound. Neighbours are counted within 1.32 times the cation's usual distance to its three nearest anions, and their means are over the cations. The mean bond length averages each kind of bond's median. The formation energy is from the elements' crystals and molecules, whose runs had their own cutoff and k-meshes, with no correction. The electrons' responses are plain r²SCAN's. ε∞ is from our DFT code, by perturbation theory on a 3×3×3 mesh, with the cells as VASP had relaxed them. The ions' part of κ is VASP's, with Born charges from a finite field at one k-point. The spectrum is VASP's, of independent electrons on a 3×3×3 mesh, with the empty bands raised by HSE06's shift. Tauc's line is fitted where α is 30,000 to 200,000 per cm, and no gap is given where it ends well below the cells' lowest transitions. The index is at 633 nm, from our DFT code's ε∞, with that spectrum's dispersion.", "check_against_measurements": {"summary": "Against measurements on dense films and bulk glasses of oxides and oxynitrides, this method's mean error, and its root-mean-square error in a change, were: density 1% low and 5% (45 cases); Young's modulus 18% low and 21% (29 cases); index 1% high and 3% (34 cases); dielectric constant κ 3% low and 37% (76 cases); Tauc gap 13% low and 23% (31 cases, and 1 with no value). Over amorphous materials of all sorts, they were 1% high and 2% for 50 bond lengths, and 1% high and 13% for 53 coordination numbers. No formation energy or thermal conductivity was compared. Those cases had ε∞ from VASP's finite field at one k-point, so the index and κ with our DFT code's ε∞ haven't been compared with measurements.", "properties": {"density": {"bar": "met", "least_change_taken_as_resolved": "12%"}, "Young's modulus": {"bar": "missed, with an error in a change of 21% (23% among films), against a bar of 11% and 64% for predicting no change", "least_change_taken_as_resolved": "26%"}, "refractive index": {"bar": "missed, with an error in a change of 4.1% among films, against a bar of 3.5% and 19% for predicting no change", "least_change_taken_as_resolved": "7%"}, "dielectric constant κ": {"bar": "missed, with an error in a change of 37% (45% among films), against a bar of 15% and 90% for predicting no change", "least_change_taken_as_resolved": "57%"}, "mean bond length": {"bar": "missed, with an error in a change of 2.7% among films, against a bar of 2% and 22% for predicting no change", "least_change_taken_as_resolved": "4%"}, "mean coordination number": {"bar": "missed, with an error in a change of 13% (15% among films), against a bar of 10% and 69% for predicting no change", "least_change_taken_as_resolved": "17%"}}}, "atoms_in_the_cell": {"Ga": 2, "In": 38, "O": 60}, "density_g_per_cm3": 6.649, "youngs_modulus_gpa": 97.056, "mean_coordination": 5.475, "mean_bond_length_angstrom": 2.142, "formation_energy_ev_per_atom": -1.781, "static_dielectric_constant": 16.095, "refractive_index": 2.183, "bulk_modulus_gpa": 96.602, "shear_modulus_gpa": 36.417, "electronic_dielectric_constant": 4.441, "hse06_gap_between_levels_at_gamma_ev": 2.201, "failures": [], "structure_from_the_learned_potential": {"cubic_cell_side_angstrom": 11.085, "positions_angstrom": {"Ga": [[3.363, 5.412, 1.892], [10.318, 0.434, 2.93]], "In": [[8.77, 0.31, 5.729], [6.343, 8.813, 2.675], [5.581, 10.189, 5.675], [0.984, 2.731, 6.019], [7.19, 1.825, 9.085], [11.004, 8.306, 9.762], [10.044, 6.083, 7.879], [6.898, 1.149, 2.793], [9.082, 3.48, 6.77], [9.095, 7.091, 2.283], [0.376, 5.886, 4.357], [3.828, 2.958, 10.664], [3.726, 1.695, 4.758], [6.286, 2.951, 5.416], [3.605, 10.957, 2.052], [3.907, 2.288, 7.775], [9.006, 10.553, 0.494], [2.38, 10.338, 7.107], [3.487, 8.248, 11.049], [3.112, 8.541, 4.303], [5.697, 10.804, 10.659], [8.137, 9.207, 8.261], [6.418, 4.859, 8.326], [0.721, 5.627, 0.462], [10.334, 0.268, 8.346], [8.641, 4.047, 0.321], [10.759, 8.848, 5.344], [0.607, 3.168, 9.44], [1.289, 2.804, 2.229], [1.658, 0.16, 10.49], [3.982, 5.451, 5.198], [9.146, 3.648, 3.63], [5.196, 7.92, 8.024], [6.185, 4.521, 2.422], [7.029, 7.438, 10.894], [0.777, 8.711, 1.783], [7.136, 6.709, 5.495], [2.645, 5.502, 8.788]], "O": [[7.769, 7.683, 3.779], [5.16, 8.427, 4.408], [4.239, 3.547, 5.868], [2.564, 1.518, 1.171], [10.909, 7.884, 3.443], [8.115, 0.404, 7.856], [5.148, 1.521, 9.554], [8.151, 5.519, 6.952], [6.178, 6.573, 9.3], [10.03, 5.335, 2.878], [7.657, 5.793, 1.136], [10.534, 2.234, 2.83], [2.495, 1.828, 9.41], [3.447, 7.405, 9.085], [4.602, 5.689, 3.226], [8.064, 8.701, 1.179], [7.29, 3.714, 9.96], [2.103, 4.328, 10.501], [9.619, 9.912, 9.759], [1.987, 2.6, 4.184], [10.387, 1.705, 6.816], [9.999, 4.08, 8.532], [2.463, 1.26, 6.569], [1.464, 9.111, 10.912], [1.726, 3.938, 7.618], [3.867, 10.83, 4.13], [10.594, 4.097, 5.293], [4.255, 9.582, 7.157], [3.691, 10.397, 10.998], [10.953, 1.306, 10.061], [4.535, 4.197, 1.067], [7.755, 3.107, 2.042], [5.225, 1.2, 6.308], [7.516, 0.731, 10.845], [6.409, 9.201, 9.546], [2.721, 9.086, 2.347], [10.643, 6.892, 6.058], [2.341, 6.562, 4.75], [10.428, 10.806, 4.564], [5.326, 6.186, 6.604], [11.048, 10.637, 1.478], [5.714, 10.767, 1.804], [7.121, 10.853, 4.507], [6.852, 8.566, 6.717], [5.328, 7.966, 0.984], [7.114, 4.732, 4.379], [1.646, 4.808, 2.367], [1.03, 10.197, 8.596], [9.69, 9.754, 6.885], [7.04, 3.102, 7.364], [8.3, 2.295, 5.029], [4.387, 4.118, 8.806], [5.421, 2.432, 3.498], [9.083, 7.471, 9.109], [1.68, 9.27, 5.544], [10.599, 7.333, 0.706], [0.672, 6.403, 9.238], [8.61, 0.207, 2.343], [2.505, 6.721, 0.937], [10.666, 3.9, 0.276]]}}, "structure_relaxed_by_dft": {"cubic_cell_side_angstrom": 11.091, "positions_angstrom": {"Ga": [[3.354, 5.416, 1.923], [10.324, 0.448, 2.932]], "In": [[8.745, 0.285, 5.724], [6.388, 8.882, 2.723], [5.568, 10.193, 5.69], [0.982, 2.741, 6.005], [7.201, 1.829, 9.09], [11.019, 8.307, 9.75], [10.076, 6.074, 7.853], [6.907, 1.165, 2.796], [9.085, 3.457, 6.782], [9.102, 7.104, 2.279], [0.384, 5.878, 4.323], [3.828, 2.949, 10.68], [3.716, 1.703, 4.748], [6.283, 2.952, 5.427], [3.598, 10.976, 2.053], [3.903, 2.298, 7.775], [9.025, 10.57, 0.487], [2.362, 10.357, 7.088], [3.495, 8.266, 11.088], [3.119, 8.551, 4.3], [5.702, 10.821, 10.677], [8.142, 9.196, 8.274], [6.434, 4.863, 8.34], [0.724, 5.637, 0.44], [10.331, 0.26, 8.343], [8.659, 4.053, 0.342], [10.753, 8.847, 5.33], [0.617, 3.158, 9.431], [1.256, 2.83, 2.198], [1.664, 0.156, 10.483], [3.975, 5.458, 5.231], [9.129, 3.661, 3.65], [5.2, 7.927, 8.047], [6.182, 4.524, 2.432], [6.997, 7.452, 10.941], [0.775, 8.72, 1.77], [7.144, 6.711, 5.507], [2.666, 5.497, 8.807]], "O": [[7.796, 7.685, 3.801], [5.17, 8.43, 4.416], [4.241, 3.545, 5.878], [2.547, 1.53, 1.161], [10.918, 7.885, 3.428], [8.111, 0.4, 7.851], [5.155, 1.529, 9.569], [8.168, 5.508, 6.954], [6.224, 6.588, 9.308], [10.017, 5.332, 2.867], [7.65, 5.797, 1.147], [10.521, 2.255, 2.848], [2.499, 1.818, 9.402], [3.474, 7.393, 9.132], [4.603, 5.679, 3.256], [8.071, 8.721, 1.189], [7.34, 3.721, 9.953], [2.109, 4.311, 10.516], [9.623, 9.913, 9.761], [1.975, 2.605, 4.157], [10.403, 1.704, 6.82], [10.029, 4.076, 8.528], [2.455, 1.272, 6.555], [1.466, 9.117, 10.906], [1.754, 3.943, 7.609], [3.859, 10.836, 4.132], [10.588, 4.101, 5.297], [4.223, 9.556, 7.145], [3.69, 10.416, 11.005], [10.959, 1.298, 10.062], [4.523, 4.183, 1.092], [7.748, 3.107, 2.042], [5.226, 1.187, 6.309], [7.533, 0.735, 10.843], [6.412, 9.21, 9.567], [2.719, 9.099, 2.34], [10.669, 6.885, 6.034], [2.342, 6.57, 4.75], [10.41, 10.803, 4.564], [5.338, 6.181, 6.629], [11.067, 10.656, 1.475], [5.71, 10.807, 1.801], [7.106, 10.806, 4.471], [6.845, 8.575, 6.731], [5.332, 8.002, 1.036], [7.126, 4.725, 4.389], [1.618, 4.838, 2.398], [1.022, 10.194, 8.587], [9.687, 9.741, 6.882], [7.04, 3.095, 7.37], [8.284, 2.261, 5.02], [4.401, 4.122, 8.824], [5.42, 2.437, 3.507], [9.13, 7.47, 9.074], [1.666, 9.29, 5.519], [10.599, 7.337, 0.691], [0.696, 6.392, 9.239], [8.613, 0.21, 2.339], [2.512, 6.72, 0.935], [10.689, 3.887, 0.283]]}}, "run_times": ["melt and quench on the learned potential PET-MAD-S 1.6, 6 runs (100 atoms): 2,863 to 5,903 s each on 16 vCPUs (AMD EPYC, Intel Xeon).", "r²SCAN response to a field in our DFT code, 4 runs (100 atoms): 28 to 34 s each on one H100."]}